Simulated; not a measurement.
{"material": "P4/mmm TaRu(101) on Pm-3n Nb₃Sn(110)", "family": "joints between two conductors", "design": {"substrate": "Nb3Sn", "film": "TaRu", "fit": 1}, "method": "One abrupt interface between two stoichiometric slabs in vacuum, at 0 K, with the film strained to the substrate. Each crystal was relaxed beforehand in r²SCAN+rVV10 in VASP. The learned potential PET-MAD ranked its faces and endings, and with D3 chose the arrangement, and but for a ferromagnet set the film's thinning and inner displacements and each slab's far face, which DFT holds as they are. r²SCAN+rVV10 in our DFT code (PAW, 480 eV, dipole correction) relaxed up to 6 Å on each side of the interface, and the same atoms of each slab alone, for up to three pairs of endings. The values are those of the pair with the highest work of separation less what its two cuts cost in the potential.", "check_against_measurements": {"summary": "The works were compared with published values for 30 pairs. The 6 pairs of solid elements, whose values rest on estimated surface energies, were 0.27 J/m² off (root mean square), but the 24 of a metal on a carbide, nitride or boride, mostly measured as liquid drops and then raised by 28% (the median by which the solid metals' calculated surface energies exceed their liquids' measured surface tensions), were 1.3 J/m² too high on average, and their differences hardly beat predicting none (1.15 against 1.26 J/m²). The work functions of 41 faces, nearly all of elements, were 0.31 eV off, and 0.11 eV too low on average. Works between other compounds, and the distance, are unchecked. About a fifth of the library was added after this comparison: most of its magnets, ordered alloys and semimetals, every crystal of over 24 atoms, and those with Pr, Nd or a noble gas.", "properties": {"work of separation": {"bar": "missed, with an error in a change of 1.18 J/m², against a bar of 0.45 and 1.44 for predicting no change", "least_change_taken_as_resolved": "1.45 J/m²"}, "contact potential": {"bar": "missed, with an error in a change of 0.41 eV, against a bar of 0.30 and 0.82 for predicting no change", "least_change_taken_as_resolved": "0.45 eV"}}}, "known_limit": "Where a line on other endings gives only their values, their warnings weren't printed. Such an ending may have a field, charge in its bands, next to no gap or rearranged atoms, as about half of those in a test of junctions did.", "warnings": ["Nothing tests whether the two crystals would react, or whether this interface could be grown. Other faces, endings or oxygen contents can give very different values."], "caution": "Some of these results are doubtful; see the notes after them.", "substrate": {"formula": "Nb3Sn", "space_group": "Pm-3n", "lattice_lengths_A": [5.291, 5.291, 5.291], "face": "(110)", "cells_in_the_ending": 1, "outer_planes_before_relaxing": "Nb₂, Nb₂ at 0.9 Å, Nb₂ at 1.9 Å, Sn₂ at 2.8 Å", "bare_work_function_eV": 3.74}, "film": {"formula": "TaRu", "space_group": "P4/mmm", "lattice_lengths_A": [3.042, 3.042, 3.378], "face": "(101)", "cells_in_the_ending": 1, "outer_planes_before_relaxing": "TaRu, TaRu at 2.3 Å", "bare_work_function_eV": 4.75}, "fit": "3 cells of TaRu(101) on 1 of Nb₃Sn(110), with [1-1-1] along [001], in 39.6 Å² and 68 atoms; the film is strained by +0.4% and −5.0% in the plane and +2.6% along its normal", "values": {"work_of_separation_J_per_m2": 4.99, "shortest_distance_across_A": 2.7, "contact_potential_eV": 1.01}, "standard_errors": {}, "definitions": {"work_of_separation_J_per_m2": "The energy to part the interface into two relaxed slabs, with the film still strained.", "shortest_distance_across_A": "The shortest distance between an atom of the substrate and one of the film.", "contact_potential_eV": "The film's work function less the substrate's, on the bare faces that join."}, "search": ["the learned potential PET-MAD, with D3's dispersion, relaxed 32 placings of 3 pairs of endings, and has a work of separation of 5.28 J/m² for this one", "Nb₃Sn ends, before relaxing and in one cell of its face, in Nb₂, Nb₂ at 0.9 Å, Nb₂ at 1.9 Å, Sn₂ at 2.8 Å", "TaRu ends, before relaxing and in one cell of its face, in TaRu, TaRu at 2.3 Å"], "other_endings": ["in the same DFT with Nb₃Sn ending in Sn, Nb₂ at 0.9 Å, Nb₂ at 1.9 Å, Nb₂ at 2.8 Å, which ranks 1.25 J/m² behind: contact potential +0.21 eV and work of separation 3.75 J/m²"], "bonding": "shortest distance across 2.70 Å (Ta–Nb, the film's atom first); contacts within 1.17 times their covalent radii and 0.7 Å of both atoms' shortest: Ta–Nb 20.2 per nm² at 2.70–3.26 Å, Ru–Nb 35.4 per nm² at 2.72–3.28 Å", "structure": {"cell_A": [[5.291, 0.0, 0.0], [0.0, 7.483, 0.0], [0.0, 0.0, 40.96]], "symbols": "Sn Sn Nb Nb Nb Nb Nb Nb Sn Sn Nb Nb Nb Nb Nb Nb Sn Sn Nb Nb Nb Nb Nb Nb Sn Sn Nb Nb Nb Nb Nb Nb Ta Ru Ta Ru Ta Ru Ta Ru Ta Ru Ta Ru Ta Ru Ta Ru Ta Ru Ta Ru Ta Ru Ta Ru Ta Ru Ta Ru Ta Ru Ta Ru Ta Ru Ta Ru", "substrate_atoms": 32, "positions_from_the_learned_potential_A": [[0.0, 7.46, 6.71], [2.64, 3.77, 6.72], [2.65, 6.64, 7.63], [5.28, 4.59, 7.63], [1.32, 1.87, 8.57], [3.97, 1.87, 8.57], [2.64, 4.75, 9.47], [5.29, 6.48, 9.46], [5.29, 3.73, 10.44], [2.65, 0.01, 10.44], [2.64, 2.82, 11.32], [5.29, 0.93, 11.32], [1.32, 5.61, 12.28], [3.97, 5.61, 12.28], [2.65, 0.94, 13.21], [0.0, 2.81, 13.21], [0.0, 0.0, 14.15], [2.65, 3.74, 14.15], [2.65, 6.55, 15.08], [0.0, 4.68, 15.08], [1.33, 1.87, 16.01], [3.97, 1.87, 16.0], [2.64, 4.67, 16.95], [5.29, 6.56, 16.95], [0.0, 3.76, 17.85], [2.64, 7.46, 17.85], [2.65, 2.8, 18.86], [0.0, 0.93, 18.88], [1.31, 5.61, 19.85], [3.95, 5.63, 19.85], [2.59, 0.88, 20.6], [0.11, 2.92, 20.62], [0.76, 0.94, 34.25], [5.18, 3.43, 33.98], [4.29, 2.18, 31.88], [1.65, 2.18, 31.9], [0.71, 0.97, 29.57], [5.12, 3.47, 29.57], [4.19, 2.26, 27.28], [1.56, 2.23, 27.28], [0.69, 0.93, 25.01], [5.12, 3.44, 25.09], [4.11, 1.74, 22.82], [1.4, 1.9, 22.86], [2.53, 3.44, 34.25], [1.65, 5.92, 33.98], [0.77, 4.68, 31.88], [3.42, 4.67, 31.9], [2.48, 3.47, 29.57], [1.59, 5.96, 29.57], [0.7, 4.7, 27.26], [3.35, 4.71, 27.24], [2.55, 3.78, 24.26], [1.53, 5.96, 25.17], [5.15, 4.75, 22.58], [2.74, 3.91, 21.57], [4.29, 5.93, 34.25], [3.41, 0.93, 33.98], [2.53, 7.17, 31.88], [5.18, 7.17, 31.9], [4.24, 5.96, 29.57], [3.36, 0.97, 29.57], [2.47, 7.2, 27.32], [5.1, 7.23, 27.34], [4.24, 6.04, 24.89], [3.29, 1.01, 25.16], [2.44, 6.5, 22.64], [5.28, 7.32, 21.51]], "relaxed_positions_A": [[0.0, 7.46, 6.71], [2.64, 3.77, 6.72], [2.65, 6.64, 7.63], [5.28, 4.59, 7.63], [1.32, 1.87, 8.57], [3.97, 1.87, 8.57], [2.64, 4.75, 9.47], [5.29, 6.48, 9.46], [5.29, 3.73, 10.44], [2.65, 0.01, 10.44], [2.64, 2.82, 11.32], [5.29, 0.93, 11.32], [1.32, 5.61, 12.28], [3.97, 5.61, 12.28], [2.65, 0.94, 13.21], [0.0, 2.81, 13.21], [0.0, 0.0, 14.15], [2.65, 3.74, 14.15], [2.65, 6.55, 15.08], [0.0, 4.68, 15.08], [1.33, 1.87, 16.01], [3.97, 1.88, 15.98], [2.64, 4.69, 16.96], [5.29, 6.55, 16.96], [-0.01, 3.75, 17.84], [2.65, 7.49, 17.84], [2.65, 2.8, 18.86], [0.03, 0.94, 18.9], [1.33, 5.62, 19.82], [3.97, 5.64, 19.78], [2.58, 0.86, 20.61], [0.07, 2.95, 20.59], [0.72, 0.93, 34.25], [5.13, 3.41, 33.98], [4.25, 2.17, 31.88], [1.61, 2.17, 31.9], [0.67, 0.96, 29.57], [5.08, 3.45, 29.57], [4.14, 2.25, 27.25], [1.51, 2.2, 27.29], [0.66, 0.92, 24.97], [5.07, 3.45, 25.06], [4.11, 1.8, 22.82], [1.42, 1.87, 22.85], [2.49, 3.42, 34.25], [1.61, 5.91, 33.98], [0.72, 4.67, 31.88], [3.37, 4.66, 31.9], [2.43, 3.45, 29.57], [1.55, 5.95, 29.57], [0.67, 4.68, 27.25], [3.3, 4.71, 27.25], [2.52, 3.77, 24.22], [1.48, 5.95, 25.15], [5.19, 4.75, 22.6], [2.7, 3.85, 21.51], [4.25, 5.92, 34.25], [3.37, 0.92, 33.98], [2.49, 7.16, 31.88], [5.14, 7.15, 31.9], [4.2, 5.95, 29.57], [3.32, 0.96, 29.57], [2.42, 7.19, 27.31], [5.05, 7.21, 27.33], [4.19, 6.01, 24.9], [3.26, 0.99, 25.13], [2.5, 6.46, 22.58], [5.2, 7.31, 21.57]], "largest_force_eV_per_A": 0.041}, "notes_on_the_results": {"warnings": ["The interface has rearranged, moving an atom of Ru in TaRu by 1.7 Å. The work includes that, and another search could end elsewhere."]}, "run_times": ["structure search with the learned potential PET-MAD and D3 (68 atoms): 195 s on 16 vCPUs (AMD EPYC).", "r²SCAN+rVV10 relaxation of a slab in our DFT code, 5 runs (32 to 68 atoms): 32 to 369 s each on 16 vCPUs (AMD EPYC, Intel Xeon).", "r²SCAN+rVV10 single point of a slab in our DFT code, 5 runs (32 to 68 atoms): 22 to 166 s each on 16 vCPUs (AMD EPYC, Intel Xeon)."]}